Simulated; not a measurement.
{"material": "amorphous SiO₂/largely crystalline HfO₂ with an oxide layer of 75% Rb and 25% Ti", "family": "dipole layers between amorphous silica and largely crystalline hafnia", "design": {"dopant": "Ti", "codopant": "Rb", "share": 75}, "added_cations_1e14_per_cm2": {"Rb": 5.44, "Ti": 1.81}, "method": "Learned potentials made this structure. NEP89 quenched the two films, and PET-MAD relaxed them, and then, with every mass set to 25 u, melted the middle of the stack at 5000 K, held it at 3200 K for 4.5 ps, cooled it to 1400 K in 9 ps and then to 100 K, and relaxed it. r²SCAN at 500 eV (PAW, Γ point, dipole correction) then relaxed it for up to 12 steps, towards 0.12 eV/Å. Atoms tagged 0 stayed where the potentials put them, and those tagged 2 moved as one body. The undoped stacks' and crystalline oxides' values were calculated beforehand in the DFT code, with the same PAW files. A threshold shift is the vacuum step of a blank, which is the same stack with a layer of HfO₂, less this stack's.", "check_against_measurements": "This method missed its check: for six elements, differences between mean shifts were 0.32 V off, where 0.25 was allowed and predicting no change gives 0.44. That supports a large change's direction, and not its size. The other quantities are unchecked. No measured shift was compared for Rb. Measured with Ti alone, in other stacks: about +0.25 V for 1 nm of its oxide (Maeng et al., Applied Physics Letters 96, 082905, 2010).", "limits": "There is no silicon channel, gate metal or fixed charge, and the layer was put at the interface by hand. The potentials have no explicit long-range electrostatics. PET-MAD's energies favour large dipoles more than r²SCAN's do, so it probably exaggerates differences between layers. The slab's free faces can set its gap. The melt's height is fixed by an assumed volume for each oxide, which the added thickness mostly repeats.", "note": "This is one small glass. Its step scatters from glass to glass by 0.6 to 1.2 V, depending on the layer, so only the mean of many is a prediction. A state's shares are as the DFT code divides it among the atoms, and another division would give other shares.", "zero_of_the_shifts": "The blank only adds HfO₂ to HfO₂, which should shift nothing, yet its vacuum step lies 0.26 ± 0.05 V from that of the stack with no layer, for an unknown cause. So the zero of these shifts is unsure by about that much, and those from the blank were mostly more negative than the measured ones.", "threshold_shift_of_all_cells_V": {"mean": -1.564, "standard_error": 0.106, "cells": 126, "mean_from_the_stack_with_no_layer": -1.302}, "r2SCAN": {"vacuum_step_hafnia_less_silica_eV": -0.952, "slab_gap_eV": 3.142, "highest_filled_state_shares": {"O": 0.93, "Si": 0.05, "Hf": 0.0, "Rb": 0.02, "Ti": 0.0}, "lowest_empty_state_shares": {"O": 0.2, "Si": 0.0, "Hf": 0.04, "Rb": 0.0, "Ti": 0.76}, "threshold_shift_V": -0.909, "largest_force_left_eV_per_angstrom": 0.098, "dopants": {"Rb": {"effective_coordination_number": 5.35, "oxygen_bond_angstrom": 2.913, "share_of_its_oxygens_on_Si": 0.62, "share_of_its_oxygens_on_Hf": 0.42}, "Ti": {"effective_coordination_number": 4.2, "oxygen_bond_angstrom": 1.851, "share_of_its_oxygens_on_Si": 0.11, "share_of_its_oxygens_on_Hf": 0.78}}, "Si_O_Si_bridges": 44, "oxygens_on_one_Si": 8, "O_O_bonds": 0}, "structure_from_the_learned_potentials": {"cell_angstrom": [10.5, 10.5, 29.0], "elements": "O O O O Si O Si O O O O O Si O O Si Si Si O Si Si O O O Si O Si O O Si O O O Si O O O O O Si Si O O Si O O O O O Si Si O O O O O O Si Si O Si O O O Si Si O O Si O O Si O Hf Hf O O O O O O O O O O O O Hf O O Hf Hf O O O Hf Hf O O Hf O Hf Hf O Hf Hf Hf Hf O O Hf O Hf O O O O O O O O O O Hf O O O O Hf Hf Hf Hf O O O O Hf O Hf O O Hf O O O O Rb Ti O Ti O O Rb Rb Rb O O Rb Rb", "tags": "010011110010000101000110111100010010000011101100100010111111000110101101212112222211122112221222111211121121112222121111211121222112122222212111111111111111111", "positions_angstrom": [[7.958, 3.794, 7.564], [6.232, 9.138, 10.045], [5.118, 6.359, 5.264], [9.864, 5.05, 6.013], [3.059, 9.381, 9.577], [1.065, 2.717, 9.84], [4.448, 4.144, 10.196], [6.659, 0.418, 12.37], [9.252, 0.925, 7.715], [0.346, 1.408, 5.582], [7.221, 9.376, 18.024], [6.62, 9.999, 7.578], [1.799, 3.466, 8.526], [5.679, 4.941, 7.352], [5.818, 0.955, 5.404], [10.145, 7.65, 12.218], [1.825, 1.175, 6.26], [7.143, 10.13, 10.995], [1.164, 7.209, 6.47], [4.845, 2.131, 5.955], [5.746, 4.946, 5.72], [5.974, 3.757, 9.595], [7.191, 1.928, 14.6], [1.703, 10.051, 6.265], [1.093, 1.157, 10.409], [5.985, 7.172, 11.849], [7.51, 7.395, 11.427], [8.668, 6.841, 12.459], [5.318, 7.782, 7.593], [0.31, 5.913, 7.044], [3.46, 8.271, 5.918], [5.51, 0.895, 16.334], [8.858, 8.914, 8.744], [5.643, 9.071, 8.526], [3.588, 8.277, 10.67], [2.117, 8.838, 8.344], [7.311, 4.863, 5.255], [4.976, 3.59, 5.203], [1.847, 2.175, 7.548], [2.095, 8.552, 6.745], [9.29, 7.446, 9.325], [10.464, 9.209, 12.55], [7.933, 0.608, 9.994], [9.296, 1.217, 6.085], [0.581, 6.806, 13.216], [3.281, 3.844, 9.036], [4.357, 10.012, 8.844], [9.771, 6.56, 8.07], [7.907, 6.834, 9.947], [6.4, 3.652, 8.036], [5.002, 7.804, 5.993], [8.697, 2.614, 5.509], [10.367, 7.473, 10.574], [8.28, 0.032, 5.536], [10.481, 0.198, 9.778], [9.148, 0.903, 13.195], [4.349, 5.786, 10.358], [9.095, 0.008, 9.005], [7.656, 0.6, 13.728], [3.659, 6.641, 12.874], [6.719, 10.214, 5.94], [3.318, 1.574, 5.682], [5.481, 2.404, 7.465], [0.869, 1.255, 12.006], [0.169, 0.225, 13.127], [8.514, 4.124, 6.067], [2.437, 0.229, 10.267], [6.064, 8.851, 5.316], [6.54, 2.126, 16.126], [8.038, 8.945, 11.602], [1.253, 4.799, 7.777], [4.322, 6.957, 11.491], [6.228, 2.378, 21.973], [8.69, 9.273, 19.59], [7.693, 2.375, 23.366], [7.506, 7.652, 19.884], [10.081, 4.117, 20.149], [0.975, 5.878, 21.976], [0.976, 9.382, 21.973], [0.978, 2.381, 21.983], [8.951, 9.391, 21.775], [3.739, 7.632, 23.732], [7.57, 0.63, 19.766], [6.349, 7.666, 16.345], [2.154, 2.374, 18.175], [6.545, 4.124, 23.795], [3.702, 9.392, 21.776], [5.965, 0.532, 18.364], [4.798, 0.585, 20.113], [3.738, 4.13, 23.743], [5.115, 7.626, 22.266], [7.698, 5.875, 23.365], [10.087, 5.794, 18.193], [1.3, 7.631, 23.785], [8.954, 2.379, 21.784], [5.109, 0.628, 22.265], [6.037, 4.268, 18.294], [4.642, 9.354, 18.173], [7.596, 3.935, 19.592], [10.359, 0.631, 22.268], [2.308, 0.756, 20.12], [6.02, 7.594, 18.384], [3.341, 9.406, 19.699], [6.551, 7.626, 23.791], [3.42, 5.911, 19.666], [8.068, 8.575, 16.208], [7.698, 9.38, 23.362], [3.564, 2.463, 19.722], [10.135, 0.511, 20.018], [5.052, 2.434, 18.402], [2.448, 5.878, 23.362], [6.225, 9.377, 21.976], [2.446, 2.379, 23.37], [8.985, 4.13, 23.739], [2.306, 4.134, 20.034], [1.294, 0.628, 23.794], [6.081, 3.691, 16.268], [1.679, 9.726, 18.222], [10.068, 7.645, 20.083], [7.525, 1.912, 17.464], [8.985, 0.628, 23.74], [7.284, 5.919, 18.148], [4.844, 4.244, 20.106], [8.691, 5.876, 19.636], [6.542, 0.628, 23.791], [2.075, 5.734, 18.104], [3.736, 0.631, 23.739], [1.297, 4.132, 23.797], [10.363, 7.631, 22.263], [8.726, 2.271, 19.584], [0.8, 7.542, 18.203], [10.362, 4.128, 22.271], [4.754, 5.888, 18.099], [8.952, 5.881, 21.779], [8.99, 7.632, 23.732], [3.705, 5.876, 21.779], [2.447, 9.383, 23.36], [3.703, 2.383, 21.784], [5.11, 4.124, 22.27], [2.267, 7.673, 19.683], [6.226, 5.874, 21.98], [0.902, 4.136, 18.586], [4.764, 7.619, 20.114], [10.219, 2.339, 18.225], [4.129, 3.386, 11.533], [9.035, 7.06, 15.409], [10.03, 2.475, 15.471], [1.081, 0.862, 18.787], [0.678, 4.894, 15.383], [0.268, 6.543, 15.072], [9.587, 8.757, 17.776], [1.007, 0.352, 14.444], [1.74, 4.54, 12.232], [6.83, 5.589, 14.293], [3.158, 9.604, 15.654], [7.709, 9.846, 14.731], [1.274, 7.553, 16.235], [3.498, 5.652, 15.538], [3.854, 1.133, 12.713]]}, "structure_after_r2SCAN": {"cell_angstrom": [10.5, 10.5, 29.0], "elements": "O O O O Si O Si O O O O O Si O O Si Si Si O Si Si O O O Si O Si O O Si O O O Si O O O O O Si Si O O Si O O O O O Si Si O O O O O O Si Si O Si O O O Si Si O O Si O O Si O Hf Hf O O O O O O O O O O O O Hf O O Hf Hf O O O Hf Hf O O Hf O Hf Hf O Hf Hf Hf Hf O O Hf O Hf O O O O O O O O O O Hf O O O O Hf Hf Hf Hf O O O O Hf O Hf O O Hf O O O O Rb Ti O Ti O O Rb Rb Rb O O Rb Rb", "tags": "010011110010000101000110111100010010000011101100100010111111000110101101212112222211122112221222111211121121112222121111211121222112122222212111111111111111111", "positions_angstrom": [[7.958, 3.794, 7.564], [6.226, 9.056, 10.019], [5.118, 6.359, 5.264], [9.864, 5.05, 6.013], [3.05, 9.397, 9.576], [1.058, 2.7, 9.834], [4.453, 4.153, 10.197], [6.472, 0.318, 12.258], [9.252, 0.925, 7.715], [0.346, 1.408, 5.582], [6.598, 9.041, 17.735], [6.62, 9.999, 7.578], [1.799, 3.466, 8.526], [5.679, 4.941, 7.352], [5.818, 0.955, 5.404], [10.09, 7.607, 12.153], [1.825, 1.175, 6.26], [7.096, 10.084, 10.938], [1.164, 7.209, 6.47], [4.845, 2.131, 5.955], [5.746, 4.946, 5.72], [5.975, 3.767, 9.594], [6.911, 1.692, 14.492], [1.703, 10.051, 6.265], [1.059, 1.143, 10.416], [5.935, 7.16, 11.813], [7.457, 7.379, 11.385], [8.618, 6.798, 12.382], [5.318, 7.782, 7.593], [0.31, 5.913, 7.044], [3.46, 8.271, 5.918], [5.058, 0.577, 16.009], [8.858, 8.914, 8.744], [5.643, 9.071, 8.526], [3.567, 8.283, 10.652], [2.117, 8.838, 8.344], [7.311, 4.863, 5.255], [4.976, 3.59, 5.203], [1.847, 2.175, 7.548], [2.095, 8.552, 6.745], [9.256, 7.437, 9.304], [10.439, 9.157, 12.482], [7.897, 0.583, 9.967], [9.296, 1.217, 6.085], [0.495, 6.737, 13.148], [3.277, 3.826, 9.055], [4.357, 10.012, 8.844], [9.771, 6.56, 8.07], [7.861, 6.829, 9.898], [6.4, 3.652, 8.036], [5.002, 7.804, 5.993], [8.697, 2.614, 5.509], [10.346, 7.431, 10.526], [8.28, 0.032, 5.536], [10.47, 0.178, 9.761], [8.939, 0.738, 13.106], [4.334, 5.795, 10.3], [9.081, 0.002, 8.998], [7.442, 0.398, 13.624], [3.584, 6.613, 12.803], [6.719, 10.214, 5.94], [3.318, 1.574, 5.682], [5.481, 2.404, 7.465], [0.738, 1.236, 11.998], [0.009, 0.174, 13.078], [8.514, 4.124, 6.067], [2.417, 0.233, 10.286], [6.064, 8.851, 5.316], [6.057, 1.843, 15.911], [8.009, 8.925, 11.571], [1.253, 4.799, 7.777], [4.279, 6.954, 11.445], [5.54, 2.016, 21.682], [8.026, 8.93, 19.314], [7.005, 2.014, 23.074], [6.85, 7.299, 19.58], [9.411, 3.765, 19.866], [0.287, 5.517, 21.685], [0.288, 9.021, 21.681], [0.29, 2.02, 21.691], [8.263, 9.03, 21.484], [3.051, 7.27, 23.44], [6.889, 0.273, 19.504], [5.766, 7.332, 16.044], [1.511, 2.021, 17.893], [5.858, 3.762, 23.504], [3.014, 9.031, 21.485], [5.325, 0.174, 18.082], [4.128, 0.228, 19.809], [3.05, 3.768, 23.451], [4.427, 7.265, 21.975], [7.01, 5.513, 23.073], [9.45, 5.432, 17.919], [0.613, 7.269, 23.493], [8.266, 2.017, 21.492], [4.421, 0.267, 21.974], [5.408, 3.909, 18.034], [4.009, 9.008, 17.869], [6.933, 3.598, 19.356], [9.672, 0.27, 21.976], [1.644, 0.409, 19.842], [5.392, 7.24, 18.077], [2.69, 9.053, 19.4], [5.863, 7.264, 23.5], [2.784, 5.559, 19.382], [7.519, 8.198, 15.959], [7.01, 9.018, 23.07], [2.909, 2.103, 19.424], [9.464, 0.148, 19.723], [4.39, 2.068, 18.086], [1.76, 5.517, 23.07], [5.537, 9.016, 21.685], [1.758, 2.018, 23.079], [8.297, 3.768, 23.448], [1.657, 3.771, 19.775], [0.606, 0.267, 23.503], [5.497, 3.37, 15.989], [1.05, 9.36, 17.972], [9.404, 7.288, 19.808], [6.93, 1.678, 17.316], [8.297, 0.266, 23.449], [6.652, 5.554, 17.855], [4.185, 3.875, 19.809], [8.038, 5.511, 19.348], [5.854, 0.267, 23.499], [1.434, 5.38, 17.855], [3.048, 0.27, 23.447], [0.609, 3.771, 23.505], [9.675, 7.27, 21.972], [8.056, 1.919, 19.293], [0.164, 7.182, 17.985], [9.674, 3.766, 21.979], [4.128, 5.534, 17.82], [8.264, 5.519, 21.488], [8.302, 7.271, 23.441], [3.017, 5.514, 21.488], [1.759, 9.021, 23.069], [3.015, 2.022, 21.493], [4.422, 3.763, 21.979], [1.621, 7.316, 19.441], [5.538, 5.512, 21.688], [0.269, 3.778, 18.351], [4.11, 7.274, 19.813], [9.585, 1.991, 17.972], [4.166, 3.437, 11.568], [8.505, 6.688, 15.185], [9.615, 2.331, 15.298], [0.43, 0.502, 18.505], [0.276, 4.636, 15.069], [-0.22, 6.272, 14.855], [8.962, 8.404, 17.516], [0.768, 0.322, 14.434], [1.64, 4.524, 12.087], [6.329, 5.191, 13.932], [2.711, 9.094, 15.27], [7.43, 9.591, 14.542], [0.716, 7.263, 16.054], [3.039, 5.437, 15.283], [3.775, 1.207, 12.903]]}, "run_times": ["melt and quench of 2 cells with the learned potential PET-MAD, 64 runs (159 atoms): 2,963 to 5,869 s each on 4 vCPUs (AMD EPYC, Intel Xeon).", "r²SCAN relaxation, 126 runs (159 atoms): 98 to 1,283 s each on 16 vCPUs (AMD EPYC, Intel Xeon).", "HSE06 single point, 4 runs (159 atoms): 597 to 708 s each on 16 vCPUs (AMD EPYC)."]}